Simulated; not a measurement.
{"material": "amorphous Al₂O₃ on SiGe", "family": "amorphous oxides melted in DFT on cubic channels", "design": {"channel": "SiGe", "host": "Al", "guest": null, "share": 0.3, "nitrogen": 0}, "what": "one periodic stack of amorphous Al₂O₃ and SiGe(001), with two interfaces", "formula": "Al58Ge44O103Si44", "method": "A stack is periodic, with two abrupt interfaces on SiGe(001), and has no native oxide, interlayer, hydrogen or fixed charge. The insulator has just enough extra anions to take the electrons of the faces' cut bonds. The channel is an unstrained, ordered cell of eight atoms, and not a random alloy. The insulator was first melted and quenched between the faces by the learned potential PET-MAD. It was melted again by Langevin dynamics in r²SCAN (420 eV, Γ point, steps of 3 fs, every mass set to 25 u), for 3.6 ps at 4500 K, and cooled over 8.1 ps. The channel was held as the potential had left it, and its outer three planes were freed below 1100 K. Then r²SCAN relaxed it for up to about eight steps at one k-point, with the channel's inner planes held, and lined up the two sides by the potentials at their atoms. The insulator's edges are medians over 6 cells of the glass alone, which PET-MAD quenched and r²SCAN relaxed. They are from PBE0 with 1/ε∞ of exact exchange, in one snapshot of PET-MAD's zero-point and 300 K vibrations. The channel's edges are HSE06's at r²SCAN's lattice, with the valence edge raised as spin–orbit coupling raises r²SCAN's. The code is our DFT code, but for the channel's lattice and spin–orbit shift and the glass's ε∞, which are VASP's.", "check_against_measurements": {"summary": "This method failed its check, on eight pairs whose measured values were already known, all by internal photoemission in one group. The insulator's conduction edge over the channel's valence edge was 0.46 eV off about its mean miss (root mean square), where 0.35 was asked. The same stacks gave about 0.6 without the DFT melt, and one value for every pair would give 0.22. The edge lay 0.4 eV too low on silicon, on average, with ZrO₂'s 0.9 eV too low, and 0.4 eV too high on Ge and GaAs. Barriers for holes weren't scored. The channel's gap, which the barrier for electrons subtracts, is unchecked, as are the density, the permittivity and the bonds.", "properties": {}}, "caveats": ["The channel's faces keep much of the shape that the potential gave them. In trials, about three quarters of silicon's bonds to the insulator outlasted the DFT melt, and a third of Ge's and GaAs's. A silica-rich glass may melt only in part, as half or more of a silica layer's bonds outlasted it too.", "A stack has a gap if r²SCAN gives it over 0.3 eV at its one k-point. The others are averaged in, and the mean is unsound if they are the majority.", "By our own rule, a cell is partly crystallised if its cations' strongest Bragg peak is over half a perfect crystal's. Glassy ones have 0.15 to 0.4 of it, and some lie between.", "The hybrid's gaps of these glasses can miss those of real films by about 2 eV either way. Silica's is 9.9 eV against a measured 8.9 (Afanas'ev and Stesmans, 2000)."], "this_stack": {"electron_barrier_ev": 1.83, "hole_barrier_ev": 4.539, "r2scan_gap_at_one_k_point_ev": 1.054}, "mean_of_all_stacks": {"electron_barrier_ev": 2.037, "hole_barrier_ev": 4.332, "percent_with_a_gap": 50.0}, "partly_crystallised": false, "strongest_bragg_peak_of_the_cations": 0.226, "mean_atom_of_the_channel_faces": {"bonds_to_insulator_anions": 1.938, "bonds_to_insulator_cations": 0.062, "bonds_along_the_face": 0.0, "share_with_under_four_bonds": 0.0}, "largest_force_left_ev_angstrom": 0.047, "without_the_dft_melt": {"electron_barrier_ev": 2.36, "hole_barrier_ev": 4.009}, "share_of_face_bonds_that_outlasted_the_dft_melt": 0.56, "share_of_insulator_bonds_that_outlasted_it": 0.14, "oxygen_oxygen_bonds": 0, "structure_from_learned_potential": {"lattice_angstrom": [[11.106, 0.0, 0.0], [0.0, 11.106, 0.0], [0.0, 0.0, 31.636]], "sites_fractional": [["Si", 0.9959, 0.9762, 0.4392], ["Ge", 0.2705, 0.2589, 0.4384], ["Si", 0.9754, 0.4759, 0.4447], ["Ge", 0.269, 0.7706, 0.4371], ["Si", 0.4847, 0.9768, 0.447], ["Ge", 0.7608, 0.2722, 0.4324], ["Si", 0.4707, 0.4836, 0.4402], ["Ge", 0.7892, 0.7779, 0.4292], ["Si", 0.1189, 0.3756, 0.3995], ["Ge", 0.3895, 0.1159, 0.3973], ["Si", 0.1267, 0.877, 0.3928], ["Ge", 0.3807, 0.627, 0.3948], ["Si", 0.6168, 0.3884, 0.3944], ["Ge", 0.8859, 0.121, 0.3965], ["Si", 0.6214, 0.8815, 0.3972], ["Ge", 0.8971, 0.621, 0.3933], ["Si", 0.0053, 0.2507, 0.3525], ["Ge", 0.2509, 0.0055, 0.3514], ["Si", 0.0109, 0.7501, 0.3495], ["Ge", 0.2439, 0.5015, 0.3532], ["Si", 0.5042, 0.2504, 0.3522], ["Ge", 0.7466, 0.0048, 0.3522], ["Si", 0.5073, 0.7511, 0.3519], ["Ge", 0.7502, 0.5072, 0.3513], ["Si", 0.1223, 0.125, 0.3072], ["Ge", 0.3778, 0.375, 0.3072], ["Si", 0.1223, 0.625, 0.3072], ["Ge", 0.3778, 0.875, 0.3072], ["Si", 0.6223, 0.125, 0.3072], ["Ge", 0.8778, 0.375, 0.3072], ["Si", 0.6223, 0.625, 0.3072], ["Ge", 0.8778, 0.875, 0.3072], ["Si", 0.0027, 0.0, 0.2633], ["Ge", 0.2472, 0.25, 0.2633], ["Si", 0.0027, 0.5, 0.2633], ["Ge", 0.2472, 0.75, 0.2633], ["Si", 0.5027, 0.0, 0.2633], ["Ge", 0.7472, 0.25, 0.2633], ["Si", 0.5027, 0.5, 0.2633], ["Ge", 0.7472, 0.75, 0.2633], ["Si", 0.1223, 0.375, 0.2194], ["Ge", 0.3778, 0.125, 0.2194], ["Si", 0.1223, 0.875, 0.2194], ["Ge", 0.3778, 0.625, 0.2194], ["Si", 0.6223, 0.375, 0.2194], ["Ge", 0.8778, 0.125, 0.2194], ["Si", 0.6223, 0.875, 0.2194], ["Ge", 0.8778, 0.625, 0.2194], ["Si", 0.0027, 0.25, 0.1755], ["Ge", 0.2472, 0.0, 0.1755], ["Si", 0.0027, 0.75, 0.1755], ["Ge", 0.2472, 0.5, 0.1755], ["Si", 0.5027, 0.25, 0.1755], ["Ge", 0.7472, 0.0, 0.1755], ["Si", 0.5027, 0.75, 0.1755], ["Ge", 0.7472, 0.5, 0.1755], ["Si", 0.1223, 0.125, 0.1316], ["Ge", 0.3778, 0.375, 0.1316], ["Si", 0.1223, 0.625, 0.1316], ["Ge", 0.3778, 0.875, 0.1316], ["Si", 0.6223, 0.125, 0.1316], ["Ge", 0.8778, 0.375, 0.1316], ["Si", 0.6223, 0.625, 0.1316], ["Ge", 0.8778, 0.875, 0.1316], ["Si", 0.0024, 0.002, 0.0868], ["Ge", 0.2519, 0.2505, 0.0881], ["Si", 0.0024, 0.4963, 0.0867], ["Ge", 0.2503, 0.7469, 0.087], ["Si", 0.5049, 0.999, 0.0893], ["Ge", 0.7482, 0.2582, 0.0868], ["Si", 0.5015, 0.498, 0.086], ["Ge", 0.7521, 0.7472, 0.0861], ["Si", 0.1303, 0.3755, 0.0436], ["Ge", 0.3926, 0.1317, 0.0463], ["Si", 0.12, 0.8683, 0.0444], ["Ge", 0.382, 0.6261, 0.041], ["Si", 0.6226, 0.3775, 0.0401], ["Ge", 0.8972, 0.1509, 0.0435], ["Si", 0.6238, 0.879, 0.045], ["Ge", 0.8811, 0.6181, 0.0406], ["Si", 0.0528, 0.2395, 0.9933], ["Ge", 0.2455, 0.0139, 0.0087], ["Si", 0.0205, 0.727, 0.9987], ["Ge", 0.2292, 0.5182, 0.9965], ["Si", 0.5236, 0.2327, 0.9969], ["Ge", 0.7379, 0.04, 0.0104], ["Si", 0.5183, 0.7439, 0.0], ["Ge", 0.7244, 0.526, 0.9932], ["O", 0.8377, 0.6056, 0.5691], ["O", 0.0567, 0.0306, 0.7679], ["O", 0.0825, 0.6, 0.5621], ["O", 0.6473, 0.9, 0.8264], ["Al", 0.9541, 0.3351, 0.6769], ["Al", 0.9816, 0.9941, 0.8181], ["Al", 0.1667, 0.3452, 0.9125], ["O", 0.8943, 0.8513, 0.8178], ["Al", 0.1261, 0.3902, 0.7522], ["Al", 0.784, 0.3191, 0.5269], ["O", 0.1989, 0.3186, 0.5699], ["Al", 0.9494, 0.1146, 0.6501], ["O", 0.5573, 0.3559, 0.8952], ["O", 0.4403, 0.298, 0.9629], ["O", 0.0433, 0.4435, 0.7035], ["Al", 0.4335, 0.5749, 0.5416], ["O", 0.2305, 0.5757, 0.8585], ["O", 0.1358, 0.8315, 0.5948], ["Al", 0.8894, 0.7267, 0.8531], ["O", 0.9317, 0.3581, 0.5491], ["O", 0.0686, 0.9509, 0.9129], ["O", 0.3368, 0.8822, 0.67], ["Al", 0.07, 0.6892, 0.6084], ["Al", 0.6264, 0.5052, 0.8989], ["O", 0.9161, 0.0128, 0.6061], ["Al", 0.5824, 0.2671, 0.7664], ["O", 0.6542, 0.7736, 0.6307], ["Al", 0.201, 0.6061, 0.5225], ["O", 0.4728, 0.1531, 0.7667], ["O", 0.5228, 0.4971, 0.5778], ["Al", 0.0554, 0.27, 0.5761], ["O", 0.808, 0.3916, 0.6768], ["O", 0.2799, 0.0867, 0.8047], ["O", 0.1184, 0.6299, 0.9804], ["O", 0.074, 0.6777, 0.7296], ["Al", 0.3809, 0.8796, 0.7273], ["O", 0.7102, 0.1507, 0.884], ["O", 0.6686, 0.2797, 0.7221], ["O", 0.1934, 0.6937, 0.477], ["O", 0.7988, 0.9231, 0.8943], ["Al", 0.6958, 0.2661, 0.6682], ["O", 0.6079, 0.6861, 0.5461], ["Al", 0.4392, 0.053, 0.8078], ["O", 0.3188, 0.5658, 0.7163], ["Al", 0.5837, 0.1712, 0.519], ["O", 0.1073, 0.0357, 0.6488], ["O", 0.6774, 0.9607, 0.5702], ["O", 0.7132, 0.4655, 0.5248], ["O", 0.7373, 0.4872, 0.7697], ["O", 0.4715, 0.5547, 0.9112], ["O", 0.8293, 0.0629, 0.7972], ["O", 0.381, 0.8776, 0.459], ["Al", 0.0365, 0.1731, 0.7479], ["O", 0.5596, 0.4953, 0.6953], ["O", 0.3865, 0.3028, 0.714], ["Al", 0.1631, 0.8452, 0.8781], ["O", 0.2598, 0.4444, 0.9459], ["O", 0.7495, 0.705, 0.8773], ["Al", 0.6504, 0.7462, 0.7284], ["Al", 0.9184, 0.918, 0.9315], ["O", 0.3814, 0.3731, 0.4515], ["O", 0.303, 0.9882, 0.9571], ["O", 0.2411, 0.2157, 0.4936], ["O", 0.3078, 0.4833, 0.5242], ["O", 0.425, 0.559, 0.8255], ["O", 0.1234, 0.9065, 0.8273], ["Al", 0.6574, 0.602, 0.4998], ["Al", 0.2976, 0.4584, 0.8261], ["O", 0.7327, 0.8681, 0.7427], ["O", 0.7192, 0.1954, 0.5572], ["Al", 0.584, 0.2319, 0.8649], ["O", 0.501, 0.7599, 0.8615], ["O", 0.4479, 0.9121, 0.7824], ["O", 0.8493, 0.3331, 0.8397], ["O", 0.3428, 0.14, 0.6483], ["Al", 0.7692, 0.9185, 0.7912], ["Al", 0.199, 0.9559, 0.7798], ["O", 0.284, 0.0253, 0.7288], ["O", 0.6278, 0.6551, 0.9877], ["O", 0.1726, 0.2447, 0.7318], ["Al", 0.0009, 0.2924, 0.8395], ["O", 0.0719, 0.115, 0.5588], ["Al", 0.6848, 0.5499, 0.5741], ["Al", 0.7985, 0.176, 0.8356], ["Al", 0.9487, 0.5248, 0.5427], ["Al", 0.6981, 0.0327, 0.9203], ["O", 0.0142, 0.5271, 0.4906], ["O", 0.4319, 0.6425, 0.6406], ["O", 0.9417, 0.7964, 0.9643], ["O", 0.6874, 0.5355, 0.6283], ["O", 0.0468, 0.3117, 0.9496], ["O", 0.5089, 0.4131, 0.7724], ["O", 0.1912, 0.5122, 0.7809], ["Al", 0.4344, 0.4505, 0.7245], ["O", 0.5613, 0.3089, 0.6424], ["O", 0.7482, 0.6848, 0.4708], ["O", 0.1936, 0.1919, 0.8927], ["Al", 0.3011, 0.209, 0.8489], ["Al", 0.3814, 0.6478, 0.8748], ["Al", 0.0732, 0.5709, 0.8597], ["O", 0.8907, 0.884, 0.4544], ["O", 0.3668, 0.427, 0.6444], ["Al", 0.8058, 0.4743, 0.8196], ["Al", 0.3939, 0.8882, 0.9192], ["O", 0.9705, 0.1385, 0.8484], ["O", 0.5104, 0.5553, 0.4851], ["O", 0.1367, 0.1195, 0.9809], ["Al", 0.3044, 0.8434, 0.5695], ["O", 0.5689, 0.9401, 0.9114], ["O", 0.0396, 0.7226, 0.8771], ["Al", 0.5319, 0.8021, 0.8092], ["O", 0.2875, 0.3082, 0.802], ["Al", 0.7127, 0.4762, 0.7145], ["O", 0.4472, 0.8012, 0.9625], ["Al", 0.4153, 0.4029, 0.9209], ["Al", 0.4713, 0.7939, 0.6498], ["Al", 0.1952, 0.0515, 0.9195], ["O", 0.654, 0.2374, 0.8146], ["O", 0.6244, 0.1322, 0.9782], ["O", 0.6998, 0.2448, 0.4843], ["O", 0.9505, 0.1883, 0.7019], ["O", 0.9395, 0.6657, 0.6452], ["Al", 0.7684, 0.6639, 0.6463], ["O", 0.2527, 0.9719, 0.5446], ["Al", 0.5716, 0.5361, 0.8011], ["Al", 0.076, 0.9862, 0.5951], ["O", 0.5819, 0.683, 0.7764], ["Al", 0.3064, 0.5664, 0.659], ["O", 0.7313, 0.4887, 0.9397], ["O", 0.3199, 0.3604, 0.8765], ["O", 0.4511, 0.8509, 0.5948], ["Al", 0.7645, 0.0718, 0.5924], ["O", 0.2634, 0.804, 0.7585], ["O", 0.0205, 0.3043, 0.7833], ["O", 0.2916, 0.7627, 0.8997], ["Al", 0.5285, 0.4848, 0.6361], ["O", 0.0793, 0.0324, 0.4751], ["O", 0.8152, 0.0184, 0.9607], ["O", 0.9268, 0.5749, 0.8324], ["O", 0.6674, 0.5087, 0.8448], ["O", 0.2915, 0.9723, 0.8828], ["Al", 0.3176, 0.1979, 0.7532], ["O", 0.9961, 0.2642, 0.6287], ["O", 0.5437, 0.047, 0.486], ["O", 0.4532, 0.1471, 0.8538], ["Al", 0.2135, 0.6521, 0.7504], ["Al", 0.2605, 0.0269, 0.6704], ["O", 0.7447, 0.639, 0.7016], ["O", 0.3215, 0.694, 0.5492], ["Al", 0.4074, 0.2755, 0.658], ["O", 0.159, 0.6122, 0.6473], ["O", 0.0759, 0.4054, 0.8695], ["Al", 0.0366, 0.6015, 0.6859], ["Al", 0.3166, 0.3201, 0.5338], ["O", 0.4605, 0.2555, 0.5339], ["O", 0.5136, 0.8026, 0.7055], ["Al", 0.6077, 0.8261, 0.5797], ["Al", 0.173, 0.08, 0.5162], ["O", 0.777, 0.1471, 0.6436], ["Al", 0.6568, 0.8325, 0.8793], ["O", 0.8694, 0.3766, 0.4565]]}, "structure_after_r2scan_melt": {"lattice_angstrom": [[11.106, 0.0, 0.0], [0.0, 11.106, 0.0], [0.0, 0.0, 31.636]], "sites_fractional": [["Si", 0.9812, 0.9887, 0.4313], ["Ge", 0.2595, 0.2598, 0.4371], ["Si", 0.9656, 0.4798, 0.4422], ["Ge", 0.2592, 0.7845, 0.4437], ["Si", 0.4784, 0.997, 0.449], ["Ge", 0.7499, 0.2762, 0.4426], ["Si", 0.4621, 0.4806, 0.4416], ["Ge", 0.7698, 0.7821, 0.4407], ["Si", 0.1076, 0.3744, 0.3984], ["Ge", 0.3852, 0.1257, 0.3962], ["Si", 0.1245, 0.8807, 0.3923], ["Ge", 0.3688, 0.6347, 0.3998], ["Si", 0.6142, 0.3839, 0.3983], ["Ge", 0.8645, 0.1345, 0.3971], ["Si", 0.6139, 0.8855, 0.4012], ["Ge", 0.8745, 0.6286, 0.3978], ["Si", 0.9957, 0.2457, 0.3518], ["Ge", 0.2536, 0.0035, 0.3505], ["Si", 0.0014, 0.7474, 0.3509], ["Ge", 0.2418, 0.5014, 0.3533], ["Si", 0.5036, 0.2526, 0.3515], ["Ge", 0.7401, 0.003, 0.3531], ["Si", 0.5012, 0.7532, 0.3541], ["Ge", 0.7459, 0.5042, 0.3533], ["Si", 0.1223, 0.125, 0.3072], ["Ge", 0.3778, 0.375, 0.3072], ["Si", 0.1223, 0.625, 0.3072], ["Ge", 0.3778, 0.875, 0.3072], ["Si", 0.6223, 0.125, 0.3072], ["Ge", 0.8778, 0.375, 0.3072], ["Si", 0.6223, 0.625, 0.3072], ["Ge", 0.8778, 0.875, 0.3072], ["Si", 0.0027, 0.0, 0.2633], ["Ge", 0.2472, 0.25, 0.2633], ["Si", 0.0027, 0.5, 0.2633], ["Ge", 0.2472, 0.75, 0.2633], ["Si", 0.5027, 0.0, 0.2633], ["Ge", 0.7472, 0.25, 0.2633], ["Si", 0.5027, 0.5, 0.2633], ["Ge", 0.7472, 0.75, 0.2633], ["Si", 0.1223, 0.375, 0.2194], ["Ge", 0.3778, 0.125, 0.2194], ["Si", 0.1223, 0.875, 0.2194], ["Ge", 0.3778, 0.625, 0.2194], ["Si", 0.6223, 0.375, 0.2194], ["Ge", 0.8778, 0.125, 0.2194], ["Si", 0.6223, 0.875, 0.2194], ["Ge", 0.8778, 0.625, 0.2194], ["Si", 0.0027, 0.25, 0.1755], ["Ge", 0.2472, 0.0, 0.1755], ["Si", 0.0027, 0.75, 0.1755], ["Ge", 0.2472, 0.5, 0.1755], ["Si", 0.5027, 0.25, 0.1755], ["Ge", 0.7472, 0.0, 0.1755], ["Si", 0.5027, 0.75, 0.1755], ["Ge", 0.7472, 0.5, 0.1755], ["Si", 0.1223, 0.125, 0.1316], ["Ge", 0.3778, 0.375, 0.1316], ["Si", 0.1223, 0.625, 0.1316], ["Ge", 0.3778, 0.875, 0.1316], ["Si", 0.6223, 0.125, 0.1316], ["Ge", 0.8778, 0.375, 0.1316], ["Si", 0.6223, 0.625, 0.1316], ["Ge", 0.8778, 0.875, 0.1316], ["Si", 0.0082, 0.9958, 0.0852], ["Ge", 0.2618, 0.2371, 0.0851], ["Si", 0.9868, 0.509, 0.0886], ["Ge", 0.2508, 0.7421, 0.0874], ["Si", 0.5113, 0.9904, 0.0877], ["Ge", 0.7464, 0.2509, 0.084], ["Si", 0.5027, 0.4934, 0.0827], ["Ge", 0.7468, 0.753, 0.0856], ["Si", 0.1568, 0.345, 0.029], ["Ge", 0.3906, 0.1034, 0.0418], ["Si", 0.1249, 0.8562, 0.0419], ["Ge", 0.3769, 0.6171, 0.0408], ["Si", 0.6179, 0.3664, 0.0337], ["Ge", 0.8871, 0.1283, 0.0405], ["Si", 0.625, 0.8773, 0.0396], ["Ge", 0.8705, 0.6197, 0.0406], ["Si", 0.0457, 0.2026, 0.9932], ["Ge", 0.2496, 0.988, 0.9945], ["Si", 0.021, 0.7153, 0.9997], ["Ge", 0.2475, 0.5103, 0.9872], ["Si", 0.5263, 0.202, 0.9941], ["Ge", 0.7509, 0.0153, 0.9933], ["Si", 0.5148, 0.7332, 0.9999], ["Ge", 0.7251, 0.5216, 0.9908], ["O", 0.996, 0.7793, 0.7227], ["O", 0.8645, 0.4831, 0.8593], ["O", 0.1066, 0.9792, 0.6921], ["O", 0.0521, 0.3414, 0.858], ["Al", 0.2859, 0.9201, 0.5852], ["Al", 0.0227, 0.7699, 0.7773], ["Al", 0.0665, 0.2125, 0.8928], ["O", 0.6399, 0.0896, 0.8733], ["Al", 0.3833, 0.3933, 0.7813], ["Al", 0.8856, 0.5639, 0.6106], ["O", 0.2223, 0.0473, 0.6157], ["Al", 0.9252, 0.2213, 0.7618], ["O", 0.4217, 0.628, 0.8738], ["O", 0.4319, 0.2132, 0.9557], ["O", 0.2255, 0.5665, 0.6236], ["Al", 0.3719, 0.5729, 0.6503], ["O", 0.0784, 0.5972, 0.8868], ["O", 0.8805, 0.2407, 0.621], ["Al", 0.8917, 0.8561, 0.9076], ["O", 0.7209, 0.5625, 0.6241], ["O", 0.017, 0.2347, 0.9452], ["O", 0.0964, 0.311, 0.6258], ["Al", 0.1183, 0.685, 0.6074], ["Al", 0.3878, 0.7518, 0.9088], ["O", 0.6961, 0.0661, 0.6431], ["Al", 0.5187, 0.9934, 0.8516], ["O", 0.2238, 0.0918, 0.7623], ["Al", 0.2119, 0.7928, 0.5196], ["O", 0.0938, 0.5567, 0.7125], ["O", 0.6125, 0.7151, 0.5625], ["Al", 0.7295, 0.4962, 0.6767], ["O", 0.6105, 0.2236, 0.5815], ["O", 0.0238, 0.5002, 0.5806], ["O", 0.1263, 0.6312, 0.975], ["O", 0.8152, 0.6107, 0.7068], ["Al", 0.2907, 0.8147, 0.7889], ["O", 0.6187, 0.6405, 0.9861], ["O", 0.8915, 0.0816, 0.7383], ["O", 0.265, 0.4148, 0.5524], ["O", 0.4249, 0.1216, 0.8696], ["Al", 0.5511, 0.0484, 0.6758], ["O", 0.372, 0.9007, 0.4584], ["Al", 0.792, 0.841, 0.8232], ["O", 0.6343, 0.6059, 0.8605], ["Al", 0.4733, 0.7803, 0.5806], ["O", 0.7902, 0.8776, 0.5869], ["O", 0.441, 0.9187, 0.6034], ["O", 0.8599, 0.639, 0.5601], ["O", 0.4223, 0.4169, 0.6507], ["O", 0.294, 0.4852, 0.9356], ["O", 0.5725, 0.2396, 0.8068], ["O", 0.5244, 0.0659, 0.4916], ["Al", 0.9751, 0.9429, 0.7238], ["O", 0.229, 0.3559, 0.7604], ["O", 0.8224, 0.2804, 0.7985], ["Al", 0.0976, 0.7191, 0.9178], ["O", 0.2911, 0.3792, 0.8341], ["O", 0.5594, 0.896, 0.7091], ["Al", 0.4834, 0.3093, 0.6064], ["Al", 0.5273, 0.1492, 0.7662], ["O", 0.3573, 0.3795, 0.4512], ["O", 0.2346, 0.9181, 0.828], ["O", 0.105, 0.7043, 0.5493], ["O", 0.1779, 0.8298, 0.6193], ["O", 0.6272, 0.1086, 0.7235], ["O", 0.9659, 0.77, 0.9552], ["Al", 0.4246, 0.437, 0.531], ["Al", 0.9725, 0.3291, 0.6618], ["O", 0.4621, 0.6537, 0.6143], ["O", 0.4868, 0.1955, 0.6561], ["Al", 0.5192, 0.498, 0.8608], ["O", 0.0838, 0.492, 0.8003], ["O", 0.2298, 0.2527, 0.9062], ["O", 0.6802, 0.347, 0.8606], ["O", 0.3391, 0.7807, 0.5519], ["Al", 0.79, 0.0694, 0.889], ["Al", 0.0201, 0.5028, 0.8523], ["O", 0.8829, 0.1939, 0.8821], ["O", 0.8086, 0.9786, 0.9384], ["O", 0.7401, 0.4827, 0.7741], ["Al", 0.8407, 0.3223, 0.8538], ["O", 0.1119, 0.1861, 0.5527], ["Al", 0.7613, 0.765, 0.5492], ["Al", 0.6686, 0.3733, 0.8027], ["Al", 0.9969, 0.596, 0.5341], ["Al", 0.1832, 0.9326, 0.8844], ["O", 0.02, 0.544, 0.4843], ["O", 0.6173, 0.6964, 0.7556], ["O", 0.8184, 0.7369, 0.883], ["O", 0.5782, 0.4974, 0.706], ["O", 0.0644, 0.4286, 0.0564], ["O", 0.672, 0.3373, 0.6625], ["O", 0.0649, 0.2127, 0.7881], ["Al", 0.5909, 0.5806, 0.5936], ["O", 0.2408, 0.1757, 0.6894], ["O", 0.8462, 0.9312, 0.6845], ["O", 0.118, 0.0799, 0.8628], ["Al", 0.5546, 0.2353, 0.8651], ["Al", 0.7726, 0.5873, 0.8885], ["Al", 0.7651, 0.6288, 0.7603], ["O", 0.8905, 0.8841, 0.4461], ["O", 0.3429, 0.2326, 0.5963], ["Al", 0.7545, 0.0053, 0.7256], ["Al", 0.3414, 0.1431, 0.9171], ["O", 0.8457, 0.9494, 0.8585], ["O", 0.4876, 0.5237, 0.4906], ["O", 0.1166, 0.0769, 0.9951], ["Al", 0.1044, 0.962, 0.638], ["O", 0.6463, 0.1283, 0.9768], ["O", 0.2682, 0.0092, 0.9334], ["Al", 0.4139, 0.8425, 0.6965], ["O", 0.0077, 0.2784, 0.7131], ["Al", 0.3247, 0.143, 0.6436], ["O", 0.4426, 0.7768, 0.9589], ["Al", 0.3102, 0.3842, 0.892], ["Al", 0.9725, 0.6426, 0.6942], ["Al", 0.1333, 0.0402, 0.8073], ["O", 0.0347, 0.9325, 0.7795], ["O", 0.4674, 0.3658, 0.886], ["O", 0.6918, 0.2478, 0.4927], ["O", 0.4078, 0.6817, 0.6927], ["O", 0.3848, 0.0009, 0.6774], ["Al", 0.4933, 0.6045, 0.7388], ["O", 0.9844, 0.6723, 0.6372], ["Al", 0.1459, 0.3464, 0.8108], ["Al", 0.8201, 0.9645, 0.63], ["O", 0.8916, 0.459, 0.6555], ["Al", 0.2529, 0.0184, 0.7148], ["O", 0.7586, 0.5136, 0.9369], ["O", 0.3055, 0.8739, 0.7357], ["O", 0.2401, 0.1905, 0.4906], ["Al", 0.7181, 0.2193, 0.6255], ["O", 0.7405, 0.911, 0.7691], ["O", 0.4634, 0.2868, 0.7415], ["O", 0.2402, 0.7878, 0.9093], ["Al", 0.5734, 0.1919, 0.5224], ["O", 0.0387, 0.0445, 0.4738], ["O", 0.4409, 0.7621, 0.7939], ["O", 0.4617, 0.8588, 0.8757], ["O", 0.6353, 0.8369, 0.828], ["O", 0.0437, 0.8591, 0.8917], ["Al", 0.1613, 0.2333, 0.734], ["O", 0.5191, 0.4485, 0.5752], ["O", 0.752, 0.7636, 0.4951], ["O", 0.8734, 0.7189, 0.7943], ["Al", 0.1824, 0.5528, 0.7587], ["Al", 0.0203, 0.1812, 0.5986], ["O", 0.5165, 0.4572, 0.8066], ["O", 0.2017, 0.9522, 0.5368], ["Al", 0.1639, 0.435, 0.5969], ["O", 0.5066, 0.0045, 0.7919], ["O", 0.3504, 0.5385, 0.7563], ["Al", 0.5265, 0.7302, 0.8446], ["Al", 0.2806, 0.2512, 0.5434], ["O", 0.4389, 0.2791, 0.5269], ["O", 0.1697, 0.7077, 0.7835], ["Al", 0.5213, 0.3457, 0.691], ["Al", 0.1363, 0.0802, 0.5118], ["O", 0.979, 0.032, 0.6162], ["Al", 0.581, 0.8553, 0.7708], ["O", 0.8653, 0.3848, 0.4567]]}, "structure_after_r2scan": {"lattice_angstrom": [[11.106, 0.0, 0.0], [0.0, 11.106, 0.0], [0.0, 0.0, 31.636]], "sites_fractional": [["Si", 0.9833, 0.9885, 0.4336], ["Ge", 0.2612, 0.2568, 0.438], ["Si", 0.9689, 0.4798, 0.4424], ["Ge", 0.2595, 0.7839, 0.4438], ["Si", 0.4829, 0.9924, 0.4495], ["Ge", 0.7523, 0.2776, 0.4429], ["Si", 0.456, 0.4828, 0.4423], ["Ge", 0.7722, 0.7798, 0.4426], ["Si", 0.1104, 0.373, 0.399], ["Ge", 0.3883, 0.1229, 0.3973], ["Si", 0.1255, 0.8816, 0.3935], ["Ge", 0.3698, 0.6357, 0.3991], ["Si", 0.6096, 0.3842, 0.3989], ["Ge", 0.868, 0.1337, 0.397], ["Si", 0.6173, 0.8822, 0.402], ["Ge", 0.8763, 0.6276, 0.398], ["Si", 0.999, 0.249, 0.3519], ["Ge", 0.252, 0.0048, 0.3511], ["Si", 0.0041, 0.7491, 0.352], ["Ge", 0.2433, 0.5007, 0.3542], ["Si", 0.5047, 0.2521, 0.352], ["Ge", 0.7422, 0.0011, 0.3534], ["Si", 0.5037, 0.7523, 0.3541], ["Ge", 0.7441, 0.503, 0.3532], ["Si", 0.1223, 0.125, 0.3072], ["Ge", 0.3778, 0.375, 0.3072], ["Si", 0.1223, 0.625, 0.3072], ["Ge", 0.3778, 0.875, 0.3072], ["Si", 0.6223, 0.125, 0.3072], ["Ge", 0.8778, 0.375, 0.3072], ["Si", 0.6223, 0.625, 0.3072], ["Ge", 0.8778, 0.875, 0.3072], ["Si", 0.0027, 0.0, 0.2633], ["Ge", 0.2472, 0.25, 0.2633], ["Si", 0.0027, 0.5, 0.2633], ["Ge", 0.2472, 0.75, 0.2633], ["Si", 0.5027, 0.0, 0.2633], ["Ge", 0.7472, 0.25, 0.2633], ["Si", 0.5027, 0.5, 0.2633], ["Ge", 0.7472, 0.75, 0.2633], ["Si", 0.1223, 0.375, 0.2194], ["Ge", 0.3778, 0.125, 0.2194], ["Si", 0.1223, 0.875, 0.2194], ["Ge", 0.3778, 0.625, 0.2194], ["Si", 0.6223, 0.375, 0.2194], ["Ge", 0.8778, 0.125, 0.2194], ["Si", 0.6223, 0.875, 0.2194], ["Ge", 0.8778, 0.625, 0.2194], ["Si", 0.0027, 0.25, 0.1755], ["Ge", 0.2472, 0.0, 0.1755], ["Si", 0.0027, 0.75, 0.1755], ["Ge", 0.2472, 0.5, 0.1755], ["Si", 0.5027, 0.25, 0.1755], ["Ge", 0.7472, 0.0, 0.1755], ["Si", 0.5027, 0.75, 0.1755], ["Ge", 0.7472, 0.5, 0.1755], ["Si", 0.1223, 0.125, 0.1316], ["Ge", 0.3778, 0.375, 0.1316], ["Si", 0.1223, 0.625, 0.1316], ["Ge", 0.3778, 0.875, 0.1316], ["Si", 0.6223, 0.125, 0.1316], ["Ge", 0.8778, 0.375, 0.1316], ["Si", 0.6223, 0.625, 0.1316], ["Ge", 0.8778, 0.875, 0.1316], ["Si", 0.0064, 0.9974, 0.0851], ["Ge", 0.2609, 0.2404, 0.0843], ["Si", 0.9889, 0.511, 0.0895], ["Ge", 0.2512, 0.7435, 0.0867], ["Si", 0.5101, 0.992, 0.0874], ["Ge", 0.7481, 0.2501, 0.0835], ["Si", 0.5041, 0.493, 0.0847], ["Ge", 0.7478, 0.7526, 0.0862], ["Si", 0.1585, 0.3497, 0.0288], ["Ge", 0.3919, 0.1076, 0.0411], ["Si", 0.1258, 0.861, 0.0411], ["Ge", 0.3798, 0.6202, 0.0414], ["Si", 0.6186, 0.3681, 0.0349], ["Ge", 0.892, 0.1318, 0.0396], ["Si", 0.6288, 0.8757, 0.04], ["Ge", 0.8706, 0.6222, 0.0417], ["Si", 0.0474, 0.2073, 0.992], ["Ge", 0.2502, 0.9906, 0.9928], ["Si", 0.0201, 0.7183, 0.0002], ["Ge", 0.2504, 0.5131, 0.9863], ["Si", 0.5281, 0.2042, 0.9942], ["Ge", 0.7547, 0.0149, 0.9939], ["Si", 0.5181, 0.7329, 0.001], ["Ge", 0.7285, 0.5236, 0.9917], ["O", 0.9939, 0.7784, 0.7238], ["O", 0.8737, 0.4846, 0.8602], ["O", 0.1122, 0.9742, 0.6942], ["O", 0.057, 0.3448, 0.8591], ["Al", 0.2919, 0.913, 0.5867], ["Al", 0.0273, 0.7706, 0.7782], ["Al", 0.0701, 0.2139, 0.893], ["O", 0.6505, 0.0914, 0.874], ["Al", 0.3849, 0.3942, 0.7825], ["Al", 0.8872, 0.5612, 0.6123], ["O", 0.2305, 0.0396, 0.6176], ["Al", 0.9298, 0.2216, 0.7632], ["O", 0.4324, 0.6297, 0.8757], ["O", 0.4415, 0.2148, 0.9537], ["O", 0.2282, 0.5611, 0.6247], ["Al", 0.3756, 0.5707, 0.6518], ["O", 0.0826, 0.6057, 0.8863], ["O", 0.8829, 0.2315, 0.6241], ["Al", 0.898, 0.857, 0.9105], ["O", 0.7224, 0.5578, 0.6258], ["O", 0.0185, 0.244, 0.9448], ["O", 0.0989, 0.3065, 0.6268], ["Al", 0.1244, 0.681, 0.6086], ["Al", 0.3958, 0.7545, 0.9106], ["O", 0.6954, 0.0616, 0.6429], ["Al", 0.5306, 0.9925, 0.852], ["O", 0.2308, 0.0928, 0.7639], ["Al", 0.2147, 0.7861, 0.5208], ["O", 0.101, 0.5597, 0.7135], ["O", 0.6127, 0.7073, 0.5632], ["Al", 0.734, 0.4913, 0.679], ["O", 0.6156, 0.2242, 0.5819], ["O", 0.0264, 0.4968, 0.5809], ["O", 0.1306, 0.6378, 0.9758], ["O", 0.8226, 0.607, 0.7087], ["Al", 0.2955, 0.8142, 0.7909], ["O", 0.6173, 0.6384, 0.984], ["O", 0.8944, 0.0831, 0.7406], ["O", 0.2659, 0.4091, 0.5521], ["O", 0.437, 0.1208, 0.8703], ["Al", 0.5567, 0.0463, 0.6771], ["O", 0.3744, 0.8984, 0.4597], ["Al", 0.8006, 0.8288, 0.8299], ["O", 0.6437, 0.6069, 0.8603], ["Al", 0.4765, 0.7732, 0.581], ["O", 0.7951, 0.8683, 0.5892], ["O", 0.4449, 0.9126, 0.6032], ["O", 0.8594, 0.6319, 0.5607], ["O", 0.4271, 0.4157, 0.6521], ["O", 0.2954, 0.4905, 0.934], ["O", 0.5827, 0.2348, 0.8082], ["O", 0.5308, 0.0586, 0.4924], ["Al", 0.9794, 0.942, 0.7244], ["O", 0.2322, 0.3539, 0.7603], ["O", 0.8287, 0.2821, 0.7993], ["Al", 0.1052, 0.7212, 0.9196], ["O", 0.2943, 0.381, 0.8342], ["O", 0.5675, 0.896, 0.7095], ["Al", 0.4861, 0.3072, 0.6072], ["Al", 0.5367, 0.1483, 0.7668], ["O", 0.3487, 0.3852, 0.4542], ["O", 0.2389, 0.9175, 0.8293], ["O", 0.1063, 0.6999, 0.551], ["O", 0.1826, 0.8235, 0.6209], ["O", 0.6338, 0.1101, 0.7236], ["O", 0.9605, 0.7641, 0.9559], ["Al", 0.4251, 0.4331, 0.5298], ["Al", 0.9743, 0.3247, 0.6632], ["O", 0.4676, 0.6484, 0.6166], ["O", 0.4887, 0.1945, 0.6577], ["Al", 0.5275, 0.4986, 0.8617], ["O", 0.0893, 0.4937, 0.8008], ["O", 0.2366, 0.2523, 0.9061], ["O", 0.6884, 0.3496, 0.8612], ["O", 0.3383, 0.7696, 0.5544], ["Al", 0.7998, 0.069, 0.8885], ["Al", 0.0271, 0.5064, 0.8525], ["O", 0.8932, 0.1935, 0.8814], ["O", 0.8139, 0.9803, 0.9389], ["O", 0.7466, 0.484, 0.7759], ["Al", 0.8492, 0.3246, 0.8544], ["O", 0.1172, 0.1787, 0.5557], ["Al", 0.7613, 0.7603, 0.551], ["Al", 0.6725, 0.3729, 0.8027], ["Al", 0.9967, 0.5907, 0.5355], ["Al", 0.1904, 0.9338, 0.8857], ["O", 0.0207, 0.5441, 0.4849], ["O", 0.6236, 0.6961, 0.7567], ["O", 0.8267, 0.7383, 0.8821], ["O", 0.5837, 0.4945, 0.7076], ["O", 0.0682, 0.4395, 0.0544], ["O", 0.6752, 0.332, 0.664], ["O", 0.0703, 0.2108, 0.7898], ["Al", 0.5944, 0.5754, 0.5944], ["O", 0.2434, 0.1727, 0.6906], ["O", 0.8492, 0.9341, 0.6861], ["O", 0.1231, 0.0807, 0.8638], ["Al", 0.5648, 0.2345, 0.8654], ["Al", 0.7804, 0.5871, 0.8891], ["Al", 0.7705, 0.6291, 0.7617], ["O", 0.8937, 0.8832, 0.4479], ["O", 0.3462, 0.2287, 0.5974], ["Al", 0.7594, 0.0062, 0.7278], ["Al", 0.3492, 0.1446, 0.9161], ["O", 0.8572, 0.9479, 0.8604], ["O", 0.4858, 0.5249, 0.4909], ["O", 0.1169, 0.0796, 0.9923], ["Al", 0.1121, 0.9557, 0.6397], ["O", 0.6461, 0.1273, 0.9787], ["O", 0.2737, 0.0109, 0.9329], ["Al", 0.4216, 0.8411, 0.6995], ["O", 0.0119, 0.2759, 0.7148], ["Al", 0.3307, 0.1398, 0.6454], ["O", 0.4441, 0.783, 0.9614], ["Al", 0.314, 0.3853, 0.8923], ["Al", 0.978, 0.6411, 0.6955], ["Al", 0.1384, 0.0396, 0.8081], ["O", 0.0401, 0.9316, 0.7803], ["O", 0.4742, 0.3658, 0.8865], ["O", 0.6975, 0.245, 0.4938], ["O", 0.4139, 0.6803, 0.6944], ["O", 0.3896, 0.9995, 0.6793], ["Al", 0.4991, 0.6033, 0.7396], ["O", 0.9877, 0.6689, 0.6386], ["Al", 0.1493, 0.3457, 0.8112], ["Al", 0.8248, 0.9602, 0.6314], ["O", 0.894, 0.4556, 0.6572], ["Al", 0.2583, 0.0164, 0.7166], ["O", 0.7753, 0.5173, 0.9389], ["O", 0.3104, 0.8743, 0.7381], ["O", 0.2438, 0.1856, 0.4923], ["Al", 0.7189, 0.2155, 0.6264], ["O", 0.7499, 0.9071, 0.7693], ["O", 0.4656, 0.2852, 0.7421], ["O", 0.2463, 0.7881, 0.9088], ["Al", 0.5773, 0.1894, 0.5222], ["O", 0.0384, 0.0471, 0.4759], ["O", 0.4454, 0.7627, 0.7966], ["O", 0.4726, 0.86, 0.8778], ["O", 0.6419, 0.838, 0.83], ["O", 0.0512, 0.8656, 0.8973], ["Al", 0.167, 0.2286, 0.7359], ["O", 0.519, 0.4459, 0.5755], ["O", 0.7513, 0.7631, 0.4968], ["O", 0.8797, 0.7178, 0.7961], ["Al", 0.1868, 0.5546, 0.7592], ["Al", 0.0252, 0.175, 0.6009], ["O", 0.5211, 0.457, 0.8065], ["O", 0.2029, 0.9439, 0.5377], ["Al", 0.1658, 0.4311, 0.5969], ["O", 0.518, 0.0049, 0.7929], ["O", 0.3551, 0.5385, 0.7566], ["Al", 0.5317, 0.7319, 0.8457], ["Al", 0.2836, 0.2474, 0.5445], ["O", 0.4412, 0.2746, 0.5258], ["O", 0.1743, 0.7078, 0.7836], ["Al", 0.5238, 0.3439, 0.692], ["Al", 0.1416, 0.0746, 0.5133], ["O", 0.9824, 0.0233, 0.6176], ["Al", 0.5947, 0.8575, 0.7727], ["O", 0.8666, 0.3851, 0.4574]]}, "definitions": "The barrier for holes is the channel's valence edge less the insulator's, and that for electrons is the insulator's conduction edge less the channel's. By our own rule, the glass's valence edge passes over one filled level for every 20 anions, which in oxides usually puts it 0.2 to 0.7 eV under the highest, and with nitrogen can put it further. Its conduction edge passes over up to as many empty levels that are spread over fewer than ten atoms.", "run_times": ["r²SCAN and HSE06 on the channel's crystal in our DFT code (8 atoms): 40 s on 16 vCPUs (AMD EPYC).", "melt, quench and vibrations of the glass with PET-MAD, 6 runs (125 atoms): 1,840 to 2,189 s each on 4 vCPUs (Intel Xeon).", "r²SCAN relaxation of the glass in our DFT code, 6 runs (125 atoms): 111 to 282 s each on 16 vCPUs (AMD EPYC, Intel Xeon).", "levels of the glass in our DFT code, once with HSE06 and twice with dielectric-dependent PBE0, 6 runs (125 atoms): 141 to 354 s each on 16 vCPUs (AMD EPYC, Intel Xeon).", "melt and quench of the insulator on the channel with PET-MAD, 4 runs (249 atoms): 614 to 1,401 s each on 16 vCPUs (AMD EPYC, Intel Xeon).", "r²SCAN dynamics of the stack in our DFT code, 156 runs (249 atoms): 483 to 3,133 s each on 16 vCPUs (AMD EPYC, Intel Xeon).", "r²SCAN relaxation of the stack in our DFT code, 8 runs (249 atoms): 119 to 516 s each on 16 vCPUs (AMD EPYC, Intel Xeon)."]}